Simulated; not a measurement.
{"formula": "Cu2MnSnTe2Se2", "space_group": "C2", "property": "magnetic ordering temperature, exchange couplings and magnons", "method": {"name": "r²SCAN+rVV10 fit to collinear orders' energies, with a classical Monte Carlo", "program": "The DFT code and UppASD 6.0.2", "known_error": "On insulators in our tests, it came within a quarter of the measured ordering temperature for 8 of 17, and was mostly too high."}, "notes": ["The couplings are from the energies of collinear orders, with the relaxed crystal held. 16 runs were made, in cells of up to 32 atoms. The k-meshes have 24 to 64 points.", "The Curie–Weiss temperature is much rougher than an ordering temperature, and can have the wrong sign where couplings compete.", "A coupling's neighbours are the number of such pairs that an atom of its first site has, on average.", "With the same couplings, quantum spins S would have mean-field and Curie–Weiss temperatures (S + 1)/S times as large as these classical ones.", "For Cr, Mn, Fe and Ni, r²SCAN's couplings are about 1.2 to 2.2 times too strong (judging by Alaei et al., arXiv:2504.15764). Classical spins order too low, which partly hides that in the temperature.", "The values leave out spin–orbit coupling.", "The remaining notes are on the crystal's structure and ground state.", "r²SCAN+rVV10 can choose the wrong magnetic order, or give one to a crystal that really has none."], "caution": "Some of these results are doubtful; see the notes after them.", "structure": {"cell": {"a": 13.155, "b": 5.941, "c": 5.935, "beta": 116.25}, "sites": [["Cu", "4c", 0.2499, 0, 0.2749], ["Mn", "2a", 0, 0.4722, 0], ["Sn", "2b", 0, 0.0193, 0.5], ["Te", "4c", 0.1394, 0.7454, 0.8947], ["Se", "4c", 0.136, 0.2555, 0.3815]], "relaxed_in": "r²SCAN+rVV10", "starting_structure": "a calculated one from the Open Quantum Materials Database"}, "values": {"neel_temperature_K": 31, "mean_field_temperature_K": 45, "curie_weiss_temperature_K": -71, "model_keeps_the_order": true, "magnon_bandwidth_meV": 6.0, "mean_spins_with_what_they_induce_μB": {"Mn": 5.0}, "chief_couplings": [{"pair": "Mn–Mn", "distance_Å": 5.94, "neighbours": 2, "spins": "parallel", "J_meV": -0.82}, {"pair": "Mn–Mn", "distance_Å": 5.94, "neighbours": 2, "spins": "opposed", "J_meV": -0.62}, {"pair": "Mn–Mn", "distance_Å": 7.22, "neighbours": 4, "spins": "parallel", "J_meV": -0.43}, {"pair": "Mn–Mn", "distance_Å": 7.26, "neighbours": 4, "spins": "opposed", "J_meV": -0.98}, {"pair": "Mn–Mn", "distance_Å": 8.4, "neighbours": 4, "spins": "opposed", "J_meV": -2.46}]}, "ground_state": {"method": "r²SCAN+rVV10", "program": "dft", "energy_above_hull_meV_per_atom": 54, "magnetic_order": "antiferromagnetic"}, "notes_on_the_results": {"notes": ["They are fitted to E = −Σ J e·e over pairs of unit vectors, so a positive J favours parallel spins. There are 5 couplings, out to 8.4 Å, which take in those of longer bonds. The fit misses the energies by 0.53 meV per spin, where those energies span 16 meV per spin. So large a misfit could hide weak couplings that matter, so the results are rough.", "All of one atom's couplings add up to: Mn +11.7 meV. In such a sum each counts as positive where it favours this order. In the model, parallel spins lie 15 meV per spin above this order, with the structure held.", "In the model this order is stable against every small turn, so no spiral, canting or other order lies lower.", "The order's stiffness depends on distant couplings, which stand in for all longer ones, so the Monte Carlo's figure is rough.", "The magnons are from linear spin-wave theory without anisotropy, and long waves travel at 4.9 km/s in the fastest direction and 1.7 in the slowest. But the long waves depend too much on distant couplings for that to be given as a value.", "The remaining notes are on the crystal's structure and ground state.", "The ground state's band edges weren't searched for again with spin–orbit coupling, so its gap with that may be too wide.", "Calculated moments can open a gap as narrow as this crystal's in one that is really a metal, as r²SCAN's do in TaSe₂, though a real gap may also be wider."]}, "run_times": {"this_property": ["r²SCAN+rVV10 single point, 16 runs (spin-polarised): from 24 s (16 atoms, 64 k-points) to 1.7 min (32 atoms, 36 k-points) on 16 vCPUs (AMD EPYC), summing to 13 min.", "UppASD, classical Heisenberg Monte Carlo temperature scan with the model's ground state and spin waves (2 spins and 16 couplings per cell, supercells of some thousands of spins): 26 s on 16 vCPUs (AMD EPYC).", "Together these used 3.5 vCPU-hours."]}}